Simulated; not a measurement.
{"reaction": "[WOF₂(OH)(H₂O)₂] + HF ⇌ [WOF₃(H₂O)₂] + H₂O", "what": "Exchange of hydroxide, oxide or water for HF, to give W(V) with 3 × fluoride, at a net charge of 0", "ligand": {"name": "fluoride", "as_a_neutral_molecule": "HF", "SMILES_without_its_movable_protons,_and_with_its_donors_numbered": "[F-:1]"}, "about": "An equilibrium in water at 25 °C and infinite dilution, of the sort that decides what wet etches, cleans and polishes dissolve and keep in solution. A complex here has one central atom, and is given in its lowest form found, with whatever number of bound waters that has. Ions and ligands are crossed to fill series, so many of these species would really precipitate, polymerise or react further, or form too slowly to be seen, and none of that is considered.", "series": ["Exchange of hydroxide, oxide or water for HF, to give M(V) with 3 × fluoride, at a net charge of 0", "Exchange of hydroxide, oxide or water for L, with a charge of 0, to give W(V) with 3 × L, at a net charge of 0", "Exchange of hydroxide, oxide or water for HF, to give W(V) with n × fluoride, at a net charge of 0", "Exchange of hydroxide, oxide or water for HF, to give W(V) with 3 × fluoride, at a net charge of q"], "method": {"solvent": "There are two models of the water, both inside a continuum. The fuller one gives each solute 12 explicit outer waters, beyond any that are bound to its centre. The other has no outer waters. The continuum has no hydrogen bonds, and hydrates small or highly charged ions too weakly, so without outer waters a reaction that neutralises charge is often too favourable by many powers of ten.", "structures": "The learned potential OrbMol-v2, with a cheap continuum and corrections from DFT, searched the number of bound waters, the donors, the protons' places, the shape and the conformation. The lowest forms were then relaxed in B3LYP-D4 by PySCF, in C-PCM water with SMD's radii, with def2-SVP on H to F, def2-TZVP on heavier atoms (less the main groups' f functions), and diffuse functions on N, chalcogens and halogens. They were ranked by their free energy in ωB97M-V, the main method, less 8 kJ/mol for each bound water, which is our estimate of its gain from outer waters. The lowest was given outer waters, as were any close second and any likely form with one or two more bound waters, which may last only among outer ones. The lowest of those was then taken, by that method and the potential's vibrations, or by DFT's own where those were in doubt. It's used in every method. The model with no outer waters uses the form from which that cluster was begun, which needn't be its own lowest. Except under its clusters, a species is described below as it is with no outer waters.", "outer_waters": "The learned potential searched about 250 arrangements of the outer waters on that form, and B3LYP-D4 relaxed the whole of the likeliest cluster in which the solute keeps its protons and ligands. Its vibrations are from one-sided differences of DFT's forces, less the potential's estimate of their anharmonic error. A solute X has the chemical potential of X(H₂O)₁₂, less that of (H₂O)₁₂ at a twelfth of the liquid's concentration. One minimum so stands for the liquid's many arrangements. Bound waters may come off as it relaxes, which leaves more than 12 outer ones, and those further ones are subtracted at water's own chemical potential. The solute's conformation isn't searched again among the waters, so it may keep an inner hydrogen bond that they would really open. A free ligand, or an ion with only water's ligands, usually has the mean of two or three independent searches. Any CCSD(T) value with outer waters is ωB97M-V's, plus what CCSD(T) changes in the reaction without them, in which each proton is for this counted as H₃O⁺ less H₂O. There is none if a species has another form among the waters.", "free_energies": "All methods share the terms for nuclear motion: a rigid rotor with B3LYP-D4's unscaled harmonic vibrations, from differences of its forces, with Grimme's free-rotor entropy for modes under about 100 cm⁻¹. Small imaginary wavenumbers, which waters' nearly free turns often give, count as real. The terms include the spin's multiplicity and the symmetry number, which for a complex and its clusters is that of its donors on the nearest ideal polyhedron, halved if it's chiral and its ligand isn't. A linear complex has the whole molecule's, if that is larger. Other forms, conformers and orbital degeneracy aren't counted. Solutes are at 1 mol/L, and water is the pure liquid.", "stand_ins": "So it searched again, with a closed-shell element standing in for the centre, for the outer waters of [WOF₂(OH)(H₂O)₂], and for the outer waters of [WOF₃(H₂O)₂]. DFT relaxed both results with the real element, and the second was taken if it was clearly lower or a new form.", "energies": "Final energies are single points by PySCF, in the def2-TZVPD basis with density fitting, in SMD's continuum of water at 25 °C, with SMD18's radii for Br and I and at least 2 Å for each metal. Elements past Kr have def2's scalar-relativistic core potentials, and there is no other relativity, no spin–orbit coupling and no counterpoise correction. The second continuum is C-PCM, with 1.2 times the van der Waals radii (1.32 Å for H, and at least 2.4 Å for metals) and no surface tensions. The values in a vacuum are on the same structures. There most ions with two or more negative charges don't bind their last electrons, which only the basis holds in. Open shells are unrestricted. Several fillings of the centre's open shell were tried where its levels lie close.", "water": "With outer waters, a water molecule's chemical potential is the step from (H₂O)₁₂ to (H₂O)₁₃, by the means of about 16 searches of each. Without them, it's that of one molecule in the continuum, at 55.34 mol/L.", "properties": "Charges, spins and Wiberg's bond orders are of ωB97M-V's orbitals in SMD, in intrinsic atomic orbitals that are built on the free atoms' Hartree–Fock orbitals. The frontier levels are that calculation's too, where the lowest empty one is often a diffuse state, and the dipole is about the centre of mass.", "tests": "Of 464 species that were searched again with twice the starts, 13 came out over 14 kJ/mol lower with outer waters, which is 2.5 powers of ten in a constant, and 13 as much higher. The largest fall was 25 kJ/mol. Of 925 searches of outer waters on ions that had several, 1 ended over 25 kJ/mol above their middle one, or the lower of two. Such a stray is left out, but wouldn't be noticed in a complex with a ligand, which nearly always has only one. In 189 reactions with no outer waters, ωB97M-V/def2-QZVPPD was 2.9 kJ/mol from the main method on average (4.2% of their free energies' mean size). In 189 reactions with no outer waters, ωB97M-V by Psi4 was 0.9 kJ/mol from the main method on average (1.3% of their free energies' mean size).", "runs": "The runs below include those on rival forms, whose warnings needn't apply to the forms that are used."}, "results": [{"model": "with 12 outer waters", "equation": "[WOF₂(OH)(H₂O)₂] + HF ⇌ [WOF₃(H₂O)₂] + H₂O", "known_error": "We found too few measured constants of this sort to check it. As a rough guide, this is the check of our binding constants. Against 553 binding constants that were measured, or follow from measured constants, ωB97M-V's values with 12 outer waters were 2.5 powers of ten off on average (50% of their mean size), with a mean error of +1.8.", "scatter": "Independent searches of one solute's outer waters scatter by about 6 kJ/mol, which here is a standard deviation of about 1.5 in the value.", "log₁₀ K of exchange": {"ωB97M-V": 2.7, "PBE0-D3(BJ)": 1.4, "r²SCAN-D4": 1.1}, "agreement": "The 3 methods agree in sign, and span 1.6, or 59% of ωB97M-V's value. They share the structures and the model of the water, whose errors aren't in that spread."}, {"model": "with no outer waters", "equation": "[WOF₂(OH)(H₂O)₂] + HF ⇌ [WOF₃(H₂O)₂] + H₂O", "known_error": "We found too few measured constants of this sort to check it. As a rough guide, this is the check of our binding constants. Against 553 binding constants that were measured, or follow from measured constants, ωB97M-V's values with no outer waters were 9.3 powers of ten off on average (185% of their mean size), with a mean error of +9.3.", "log₁₀ K of exchange": {"ωB97M-V": 6.7, "PBE0-D3(BJ)": 6.3, "r²SCAN-D4": 6.9, "LC-ωPBE-D3(BJ)": 7.0}, "agreement": "The 4 methods agree in sign, and span 0.7, or 10% of ωB97M-V's value. They share the structures and the model of the water, whose errors aren't in that spread.", "in_another_continuum": {"ωB97M-V in C-PCM": 6.9}}], "free_energy's_parts_kJ_per_mol": {"ωB97M-V energy in a vacuum": -69.7, "ωB97M-V SMD solvation": 23.2, "B3LYP-D4 nuclear motion, with spin and symmetry": 8.2, "total with no outer waters": -38.3, "ωB97M-V change to the model with outer waters": 22.7, "total with 12 outer waters": -15.7}, "species": [{"species": "[WOF₂(OH)(H₂O)₂]", "spin": "doublet", "spins_tried": ["doublet"], "ωB97M-V_⟨S²⟩": 0.754, "coordination_number": 6, "shape": "distorted octahedral", "opposite_each_other": ["F and H₂O", "F and OH", "H₂O and O"], "bonds_to_the_centre": [{"donor": "F", "B3LYP-D4_lengths_Å": [1.943, 1.978], "ωB97M-V_bond_orders": [0.61, 0.54]}, {"donor": "O", "B3LYP-D4_lengths_Å": [1.715], "ωB97M-V_bond_orders": [1.82]}, {"donor": "OH", "B3LYP-D4_lengths_Å": [1.958], "ωB97M-V_bond_orders": [0.74]}, {"donor": "H₂O", "B3LYP-D4_lengths_Å": [2.14, 2.349], "ωB97M-V_bond_orders": [0.37, 0.2]}], "ωB97M-V_charges_e": {"W": 1.99, "F, on average": -0.6, "H₂O, on average": 0.18, "OH": -0.48, "O": -0.67}, "ωB97M-V_spin_on_the_centre": 0.94, "most_positive_proton": {"on": "O", "ωB97M-V_charge_e": 0.454, "B3LYP-D4_bond_length_Å": 0.974}, "ωB97M-V_levels_eV": {"highest filled": -7.973, "lowest empty": 0.634}, "ωB97M-V_dipole_D": 15.98, "ωB97M-V_SMD_solvation_energy_kJ_per_mol": -199.3, "B3LYP-D4_zero_point_energy_kJ_per_mol": 183.9, "symmetry_number": 0.5, "searched": {"relaxations by the learned potential": 132, "constitutions ranked by DFT": 7, "forms that DFT began to relax": 7}, "other_forms": [{"form": "[WOF₂(OH)(H₂O)]", "spin": "doublet", "shape": "trigonal bipyramidal", "donors": {"F": 2, "H₂O": 1, "OH": 1, "O": 1}, "free_energy_above_it_with_no_outer_waters_kJ_per_mol": {"ωB97M-V": 7.6, "PBE0-D3(BJ)": 1.8, "r²SCAN-D4": 7.4, "LC-ωPBE-D3(BJ)": 4.8}}], "its_clusters_with_outer_waters": [{"hydrogen_bonds_given_to_the_outer_waters": 5, "hydrogen_bonds_taken_from_them": 4, "ωB97M-V_charge_on_them_e": 0.25, "B3LYP-D4_bonds_to_the_centre_Å": {"F": [1.95, 1.984], "O": [1.734], "OH": [1.96], "H₂O": [2.102, 2.286]}, "ωB97M-V_chemical_potential_less_that_with_no_outer_waters_kJ_per_mol": -16.1}]}, {"species": "HF", "spin": "singlet", "most_positive_proton": {"on": "F", "ωB97M-V_charge_e": 0.511, "B3LYP-D4_bond_length_Å": 0.936}, "ωB97M-V_most_negative_donor's_charge_e": -0.51, "ωB97M-V_levels_eV": {"highest filled": -14.327, "lowest empty": 2.126}, "ωB97M-V_dipole_D": 2.17, "ωB97M-V_SMD_solvation_energy_kJ_per_mol": -17.9, "B3LYP-D4_zero_point_energy_kJ_per_mol": 23.4, "symmetry_number": 1, "searched": {"relaxations by the learned potential": 88, "constitutions ranked by DFT": 1, "forms that DFT began to relax": 1}, "its_clusters_with_outer_waters": [{"hydrogen_bonds_given_to_the_outer_waters": 1, "hydrogen_bonds_taken_from_them": 2, "ωB97M-V_charge_on_them_e": 0.17, "ωB97M-V_chemical_potential_less_that_with_no_outer_waters_kJ_per_mol": -12.1}, {"hydrogen_bonds_given_to_the_outer_waters": 1, "hydrogen_bonds_taken_from_them": 1, "ωB97M-V_charge_on_them_e": 0.16, "ωB97M-V_chemical_potential_less_that_with_no_outer_waters_kJ_per_mol": -9.1}, {"hydrogen_bonds_given_to_the_outer_waters": 1, "hydrogen_bonds_taken_from_them": 2, "ωB97M-V_charge_on_them_e": 0.17, "ωB97M-V_chemical_potential_less_that_with_no_outer_waters_kJ_per_mol": -8.6}]}, {"species": "[WOF₃(H₂O)₂]", "spin": "doublet", "spins_tried": ["doublet"], "ωB97M-V_⟨S²⟩": 0.754, "coordination_number": 6, "shape": "distorted octahedral", "opposite_each_other": ["F and F", "F and H₂O", "H₂O and O"], "bonds_to_the_centre": [{"donor": "F", "B3LYP-D4_lengths_Å": [1.937, 1.952, 1.953], "ωB97M-V_bond_orders": [0.62, 0.59, 0.59]}, {"donor": "O", "B3LYP-D4_lengths_Å": [1.706], "ωB97M-V_bond_orders": [1.87]}, {"donor": "H₂O", "B3LYP-D4_lengths_Å": [2.134, 2.335], "ωB97M-V_bond_orders": [0.37, 0.21]}], "ωB97M-V_charges_e": {"W": 2.03, "F, on average": -0.59, "O": -0.63, "H₂O, on average": 0.19}, "ωB97M-V_spin_on_the_centre": 0.93, "most_positive_proton": {"on": "O", "ωB97M-V_charge_e": 0.456, "B3LYP-D4_bond_length_Å": 0.974}, "ωB97M-V_levels_eV": {"highest filled": -8.134, "lowest empty": 0.639}, "ωB97M-V_dipole_D": 14.01, "ωB97M-V_SMD_solvation_energy_kJ_per_mol": -163.2, "B3LYP-D4_zero_point_energy_kJ_per_mol": 152.8, "symmetry_number": 1, "searched": {"relaxations by the learned potential": 176, "constitutions ranked by DFT": 8, "forms that DFT began to relax": 10}, "other_forms": [{"form": "[WOF₃(H₂O)]", "spin": "doublet", "shape": "square pyramidal", "donors": {"F": 3, "H₂O": 1, "O": 1}, "free_energy_above_it_with_no_outer_waters_kJ_per_mol": {"ωB97M-V": 18.7, "PBE0-D3(BJ)": 12.9, "r²SCAN-D4": 18.8, "LC-ωPBE-D3(BJ)": 15.6}}], "B3LYP-D4_harmonic_wavenumbers_cm⁻¹": "94 122 128 143 149 173 181 202 214 241 253 275 343 363 447 540 548 581 587 750 992 1582 1606 3702 3745 3772 3819", "B3LYP-D4_atoms_Å": "W 0.000 0.000 0.000; F -0.719 -1.803 -0.204; F 0.378 1.824 -0.587; F -1.785 0.588 0.470; O 0.761 -0.064 1.526; O -0.876 0.049 -2.163; O 1.717 -0.640 -1.094; H -0.951 -0.786 -2.655; H -0.515 0.699 -2.789; H 1.736 -1.520 -1.511; H 2.173 -0.022 -1.694", "its_clusters_with_outer_waters": [{"hydrogen_bonds_given_to_the_outer_waters": 4, "hydrogen_bonds_taken_from_them": 4, "ωB97M-V_charge_on_them_e": 0.26, "B3LYP-D4_bonds_to_the_centre_Å": {"F": [1.947, 1.963, 1.989], "O": [1.714], "H₂O": [2.127, 2.198]}, "ωB97M-V_chemical_potential_less_that_with_no_outer_waters_kJ_per_mol": -12.4}], "the_first_cluster's_B3LYP-D4_atoms_Å": "W 0.000 0.000 0.000; F -0.477 -1.931 0.018; F 0.323 1.801 -0.667; F -1.925 0.360 -0.139; O 0.272 0.204 1.680; O -0.139 -0.419 -2.154; O 2.039 -0.423 -0.431; H -0.379 -1.286 -2.581; H 0.205 0.209 -2.854; H 2.183 -1.375 -0.688; H 2.451 0.149 -1.175; O -1.502 -4.229 -1.198; H -0.754 -4.841 -1.005; H -1.345 -3.473 -0.602; O 3.254 -3.402 1.492; H 3.426 -2.458 1.699; H 2.825 -3.375 0.617; O 1.895 -3.055 -1.040; H 2.040 -3.193 -1.989; H 0.933 -2.927 -0.938; O -2.420 -0.657 -4.618; H -1.998 -1.427 -4.183; H -1.724 -0.316 -5.219; O 0.760 -5.760 -0.570; H 1.394 -5.024 -0.667; H 1.036 -6.413 -1.232; O -2.916 1.255 -2.670; H -2.730 0.546 -3.334; H -2.590 0.903 -1.821; O 3.623 -0.623 1.938; H 4.532 -0.354 1.738; H 3.111 -0.389 1.138; O 3.002 1.038 -2.325; H 2.280 1.153 -2.990; H 3.733 0.614 -2.801; O -1.101 3.174 -3.369; H -1.809 2.524 -3.117; H -1.455 3.651 -4.134; O -0.911 -2.681 -3.340; H -0.244 -3.113 -3.896; H -1.136 -3.334 -2.624; O 0.790 1.307 -3.926; H 0.161 2.060 -3.773; H 0.543 0.940 -4.804; O -0.268 0.237 -6.257; H 0.180 -0.496 -6.709; H -0.460 0.882 -6.957"}], "run_times": ["a search by a learned potential (OrbMol-v2, with a cheap continuum), with single points and forces by B3LYP-D4 in C-PCM water in PySCF, 2 runs (12 to 14 atoms): 220 to 241 s each on 8 vCPUs (AMD EPYC).", "relaxation of the likeliest forms by B3LYP-D4 in C-PCM water, in PySCF, 2 runs (11 to 12 atoms): 304 to 330 s each on 8 vCPUs (AMD EPYC).", "a search by a learned potential (OrbMol-v2, with a cheap continuum), with single points by B3LYP-D4 in C-PCM water in PySCF, 2 runs (2 to 3 atoms): 18 to 21 s each on 8 vCPUs (AMD EPYC).", "relaxation of the likeliest forms by B3LYP-D4 in C-PCM water, in PySCF, 2 runs (2 to 3 atoms): 16 to 17 s each on 4 vCPUs (AMD EPYC).", "vibrations by B3LYP-D4 in C-PCM water, in PySCF, 4 runs (2 to 9 atoms): 5 to 210 s each on 4 vCPUs (AMD EPYC, Intel Xeon).", "def2-TZVPD single points in PySCF, in four functionals in SMD water, and in ωB97M-V also in C-PCM and a vacuum, 10 runs (2 to 12 atoms): 9 to 391 s each on 4 vCPUs (AMD EPYC).", "vibrations by B3LYP-D4 in C-PCM water, in PySCF, 2 runs (11 to 12 atoms): 148 to 176 s each on 16 vCPUs (AMD EPYC, Intel Xeon).", "a search of outer waters by a learned potential (OrbMol-v2, with a cheap continuum), 5 runs (38 to 48 atoms): 374 to 1,095 s each on 32 vCPUs (AMD EPYC, Intel Xeon).", "relaxation with outer waters by B3LYP-D4 in C-PCM water, in PySCF, 7 runs (38 to 48 atoms): 313 to 1,787 s each on 16 vCPUs (AMD EPYC, Intel Xeon).", "a search of outer waters by a learned potential (OrbMol-v2, with a cheap continuum), with a closed-shell stand-in for the centre, 2 runs (47 to 48 atoms): 1,204 to 1,394 s each on 32 vCPUs (AMD EPYC).", "vibrations with outer waters by B3LYP-D4 in C-PCM water, in PySCF, 7 runs (38 to 48 atoms): 856 to 1,966 s each on 32 vCPUs (AMD EPYC).", "def2-TZVPD single points in PySCF, in three functionals in SMD water, 2 runs (47 to 48 atoms): 1,471 to 1,514 s each on 16 vCPUs (AMD EPYC).", "def2-TZVPD single points in PySCF, in three functionals in SMD water, 3 runs (38 atoms): 551 to 857 s each on 8 vCPUs (AMD EPYC, Intel Xeon)."]}